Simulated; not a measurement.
{"formula": "K5AgO2Cl2", "space_group": "Cmmm", "property": "electric field gradients and quadrupole couplings", "method": {"name": "r²SCAN+rVV10", "program": "dft", "known_error": "In our tests on 74 crystals, 83 quadrupole couplings of various elements lay typically 10% from the measured ones, and within 25% four times in five, though small ones can be far off."}, "notes": ["The gradients are for atoms at rest. Vzz is the tensor's principal value of largest size. A coupling is the size of eQVzz/h, for the isotope's tabulated quadrupole moment Q (Stone, IAEA, INDC(NDS)-0833, 2021). A site's number counts its element's sites in the structure's order.", "The remaining notes are on the crystal's structure and ground state.", "r²SCAN+rVV10 puts Cu's and Ag's filled d levels too high, so such a compound's gap is typically 0.8 to 1.5 eV too narrow, and can close."], "values": {"sites": {"K1": {"Vzz_1e21_V_per_m2": -7.58, "asymmetry": 0.32, "isotope": "39K", "quadrupole_coupling_size_MHz": 11.0, "highest_NQR_line_MHz": 5.62}, "K2": {"Vzz_1e21_V_per_m2": -7.05, "asymmetry": 0.06, "isotope": "39K", "quadrupole_coupling_size_MHz": 10.3, "highest_NQR_line_MHz": 5.14}, "K3": {"Vzz_1e21_V_per_m2": -7.25, "asymmetry": 0.12, "isotope": "39K", "quadrupole_coupling_size_MHz": 10.6, "highest_NQR_line_MHz": 5.3}, "Ag": {"Vzz_1e21_V_per_m2": -27.7, "asymmetry": 0.11}, "O": {"Vzz_1e21_V_per_m2": 8.34, "asymmetry": 0.08, "isotope": "17O", "quadrupole_coupling_size_MHz": 5.16, "highest_NQR_line_MHz": 1.55}, "Cl": {"Vzz_1e21_V_per_m2": -1.01, "asymmetry": 0.42, "Vzz_axis": "along b", "isotope": "35Cl", "quadrupole_coupling_size_MHz": 1.99, "highest_NQR_line_MHz": 1.02}}}, "structure": {"cell": {"a": 9.004, "b": 10.494, "c": 5.209}, "sites": [["K", "2a", 0, 0, 0], ["K", "4e", 0.25, 0.25, 0], ["K", "4h", 0.28, 0, 0.5], ["Ag", "2b", 0.5, 0, 0], ["O", "4g", 0.2763, 0, 0], ["Cl", "4j", 0, 0.2011, 0.5]], "relaxed_in": "r²SCAN+rVV10", "starting_structure": "a calculated one, made by putting other elements into a structure from the Materials Project or the Crystallography Open Database and relaxing it with the learned potential PET-OMat"}, "ground_state": {"method": "r²SCAN+rVV10", "program": "dft", "energy_above_hull_meV_per_atom": 5, "magnetic_order": "none"}, "notes_on_the_results": {"notes": ["By Löwdin's projections, Cl's p orbital along the axis of Vzz holds 1.93 electrons, and the two across it 1.92 each on average. These counts move charge from anions to cations, so they compare only between sites with like neighbours, and to about 0.03 electron. In our tests an imbalance of under 0.2 electron followed the gradient poorly."]}, "run_times": {"this_property": ["r²SCAN+rVV10 single point with electric field gradients (10 atoms, 144 k-points): 27 s on 4 vCPUs (Intel Xeon).", "r²SCAN+rVV10 single point (10 atoms, 144 k-points): 15 s on 4 vCPUs (Intel Xeon).", "Together these used 2.8 vCPU-minutes."]}}